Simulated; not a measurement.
{"material": "amorphous SiO₂/largely crystalline HfO₂ with an oxide layer of 50% Be and 50% Cs", "family": "dipole layers between amorphous silica and largely crystalline hafnia", "design": {"dopant": "Cs", "codopant": "Be", "share": 50}, "added_cations_1e14_per_cm2": {"Be": 3.63, "Cs": 3.63}, "method": "Learned potentials made this structure. NEP89 quenched the two films, and PET-MAD relaxed them, and then, with every mass set to 25 u, melted the middle of the stack at 5000 K, held it at 3200 K for 4.5 ps, cooled it to 1400 K in 9 ps and then to 100 K, and relaxed it. r²SCAN at 500 eV (PAW, Γ point, dipole correction) then relaxed it for up to 12 steps, towards 0.12 eV/Å. Atoms tagged 0 stayed where the potentials put them, and those tagged 2 moved as one body. The undoped stacks' and crystalline oxides' values were calculated beforehand in the DFT code, with the same PAW files. A threshold shift is the vacuum step of a blank, which is the same stack with a layer of HfO₂, less this stack's.", "check_against_measurements": "This method missed its check: for six elements, differences between mean shifts were 0.32 V off, where 0.25 was allowed and predicting no change gives 0.44. That supports a large change's direction, and not its size. The other quantities are unchecked. No measured shift was compared for Be. No measured shift was compared for Cs.", "limits": "There is no silicon channel, gate metal or fixed charge, and the layer was put at the interface by hand. The potentials have no explicit long-range electrostatics. PET-MAD's energies favour large dipoles more than r²SCAN's do, so it probably exaggerates differences between layers. The slab's free faces can set its gap. The melt's height is fixed by an assumed volume for each oxide, which the added thickness mostly repeats.", "note": "This is one small glass. Its step scatters from glass to glass by 0.6 to 1.2 V, depending on the layer, so only the mean of many is a prediction. A state's shares are as the DFT code divides it among the atoms, and another division would give other shares.", "zero_of_the_shifts": "The blank only adds HfO₂ to HfO₂, which should shift nothing, yet its vacuum step lies 0.26 ± 0.05 V from that of the stack with no layer, for an unknown cause. So the zero of these shifts is unsure by about that much, and those from the blank were mostly more negative than the measured ones.", "threshold_shift_of_all_cells_V": {"mean": -1.373, "standard_error": 0.101, "cells": 124, "mean_from_the_stack_with_no_layer": -1.105}, "r2SCAN": {"vacuum_step_hafnia_less_silica_eV": 0.72, "slab_gap_eV": 3.441, "highest_filled_state_shares": {"O": 0.95, "Si": 0.0, "Hf": 0.04, "Cs": 0.0, "Be": 0.0}, "lowest_empty_state_shares": {"O": 0.68, "Si": 0.27, "Hf": 0.0, "Cs": 0.04, "Be": 0.01}, "threshold_shift_V": -2.397, "largest_force_left_eV_per_angstrom": 0.095, "dopants": {"Be": {"effective_coordination_number": 2.93, "oxygen_bond_angstrom": 1.561, "share_of_its_oxygens_on_Si": 0.1, "share_of_its_oxygens_on_Hf": 0.9}, "Cs": {"effective_coordination_number": 4.5, "oxygen_bond_angstrom": 3.028, "share_of_its_oxygens_on_Si": 0.44, "share_of_its_oxygens_on_Hf": 0.56}}, "Si_O_Si_bridges": 47, "oxygens_on_one_Si": 2, "O_O_bonds": 0}, "structure_from_the_learned_potentials": {"cell_angstrom": [10.5, 10.5, 29.0], "elements": "O O O O Si O O Si Si Si O O Si O O O O Si Si O O O O O Si Si O Si O O O O O Si Si Si O Si Si Si Si O O O O O O Si O O O O O O O O O O Si Si Si O O Si O O Si O O O Si O O O Hf O O Hf O O O Hf O O Hf O Hf Hf O O O O Hf Hf Hf O O O Hf Hf O O O O O O O Hf Hf Hf Hf O O Hf Hf O O O O Hf O O Hf Hf O Hf O Hf O O O Hf O O O O O O Hf O O O O O O Cs Be Cs Be Cs O O Cs Be Be O O O", "tags": "01001011111001110110111010011010100000000111001001101010000100000110111021211212122221222112111221122222221111111222111112112112121212122222121111111111111111", "positions_angstrom": [[6.782, 2.084, 7.426], [6.944, 7.708, 10.281], [2.41, 1.189, 8.224], [6.141, 0.869, 5.186], [1.21, 6.398, 12.047], [6.708, 7.78, 6.455], [5.44, 7.222, 12.286], [9.205, 1.036, 11.913], [10.415, 5.196, 9.705], [6.545, 8.309, 11.743], [2.399, 3.087, 11.916], [4.824, 8.987, 5.307], [7.979, 6.825, 6.873], [4.89, 2.017, 11.92], [2.846, 6.788, 12.079], [0.958, 6.188, 10.435], [10.348, 5.186, 8.108], [2.436, 0.395, 9.63], [8.432, 7.326, 9.751], [9.706, 1.882, 7.829], [1.375, 1.22, 10.52], [7.992, 8.269, 12.58], [9.426, 8.409, 10.42], [5.014, 4.557, 7.623], [5.235, 0.655, 11.038], [10.426, 5.354, 6.493], [1.465, 5.712, 6.041], [0.975, 2.628, 11.232], [2.064, 9.358, 9.303], [2.702, 5.34, 8.319], [4.014, 3.55, 9.87], [10.083, 3.88, 5.936], [0.262, 3.702, 10.247], [9.359, 0.531, 8.663], [7.016, 2.098, 5.813], [4.957, 0.007, 5.915], [5.346, 5.989, 5.365], [6.513, 0.741, 8.283], [1.21, 9.049, 7.947], [5.143, 7.518, 5.975], [9.977, 2.309, 6.282], [8.916, 5.802, 10.153], [9.896, 10.136, 12.428], [0.735, 5.261, 13.002], [9.336, 6.486, 5.997], [7.905, 10.429, 8.302], [3.783, 0.233, 10.49], [2.366, 6.455, 7.192], [0.948, 1.643, 5.947], [5.874, 9.806, 11.736], [6.133, 1.125, 9.798], [7.331, 5.355, 7.062], [0.336, 7.777, 12.483], [8.602, 1.874, 5.473], [4.55, 6.07, 10.018], [1.222, 7.476, 7.737], [6.362, 3.542, 5.413], [3.753, 7.246, 6.838], [2.174, 0.802, 6.627], [4.303, 6.224, 11.636], [5.979, 4.816, 6.343], [10.334, 9.829, 8.222], [5.356, 10.391, 7.512], [4.13, 4.898, 8.94], [1.809, 9.721, 6.599], [0.649, 4.58, 19.165], [3.96, 3.306, 11.484], [3.577, 0.885, 5.807], [9.187, 0.945, 10.262], [4.512, 4.676, 12.204], [9.546, 8.634, 12.008], [8.545, 7.534, 8.193], [7.617, 5.576, 21.987], [8.959, 9.329, 19.104], [2.365, 6.696, 22.284], [2.379, 6.684, 20.056], [4.32, 1.424, 18.12], [9.367, 1.444, 22.285], [9.242, 1.741, 20.196], [7.615, 8.103, 21.795], [9.613, 6.961, 20.216], [4.115, 4.112, 23.384], [4.107, 2.855, 21.8], [5.866, 8.068, 23.747], [2.365, 1.447, 22.285], [7.846, 1.259, 12.715], [5.867, 6.694, 22.279], [4.115, 9.361, 23.382], [2.368, 5.262, 23.813], [6.518, 0.541, 15.262], [0.579, 0.064, 19.076], [0.612, 8.102, 21.797], [7.224, 9.963, 19.851], [9.575, 5.904, 18.527], [4.083, 2.764, 19.615], [5.869, 5.26, 23.807], [0.614, 2.853, 21.802], [5.583, 9.272, 18.979], [2.329, 0.31, 17.869], [5.867, 1.444, 22.283], [9.366, 2.817, 23.755], [2.363, 8.069, 23.753], [5.866, 0.008, 23.81], [2.367, 0.01, 23.811], [4.115, 0.33, 21.991], [7.615, 2.852, 21.799], [6.08, 1.248, 20.256], [8.364, 3.444, 16.604], [5.466, 0.071, 17.07], [0.52, 8.502, 19.631], [4.125, 7.774, 19.473], [6.642, 3.591, 17.547], [9.504, 5.009, 16.597], [0.616, 9.358, 23.382], [7.616, 9.357, 23.38], [9.367, 0.007, 23.812], [6.474, 8.818, 16.45], [5.03, 6.841, 17.833], [5.733, 6.678, 20.227], [0.589, 2.525, 19.446], [8.038, 2.732, 14.852], [7.616, 0.328, 21.993], [6.265, 5.389, 18.766], [7.49, 2.628, 19.533], [9.365, 8.066, 23.75], [9.601, 0.153, 17.549], [2.367, 1.765, 20.216], [7.618, 4.11, 23.38], [0.345, 7.432, 18.013], [9.365, 5.26, 23.809], [0.877, 10.431, 16.54], [0.616, 4.109, 23.386], [8.843, 9.92, 15.888], [5.865, 2.82, 23.751], [8.256, 4.512, 19.272], [0.616, 0.326, 21.992], [0.618, 5.574, 21.993], [2.365, 2.819, 23.757], [9.368, 6.693, 22.28], [4.107, 8.104, 21.797], [7.59, 6.666, 17.863], [4.115, 5.578, 21.992], [5.828, 3.789, 19.965], [7.38, 0.72, 18.232], [3.326, 4.426, 19.012], [10.093, 7.472, 15.305], [6.402, 7.582, 17.338], [2.357, 9.987, 13.964], [2.095, 5.254, 19.402], [1.526, 3.6, 15.333], [3.701, 10.03, 16.507], [1.68, 2.226, 17.839], [8.076, 4.515, 12.696], [7.392, 9.769, 15.651], [7.432, 1.449, 14.286], [9.481, 2.225, 17.705], [10.328, 2.199, 12.307], [2.616, 9.1, 19.118]]}, "structure_after_r2SCAN": {"cell_angstrom": [10.5, 10.5, 29.0], "elements": "O O O O Si O O Si Si Si O O Si O O O O Si Si O O O O O Si Si O Si O O O O O Si Si Si O Si Si Si Si O O O O O O Si O O O O O O O O O O Si Si Si O O Si O O Si O O O Si O O O Hf O O Hf O O O Hf O O Hf O Hf Hf O O O O Hf Hf Hf O O O Hf Hf O O O O O O O Hf Hf Hf Hf O O Hf Hf O O O O Hf O O Hf Hf O Hf O Hf O O O Hf O O O O O O Hf O O O O O O Cs Be Cs Be Cs O O Cs Be Be O O O", "tags": "01001011111001110110111010011010100000000111001001101010000100000110111021211212122221222112111221122222221111111222111112112112121212122222121111111111111111", "positions_angstrom": [[6.782, 2.084, 7.426], [6.995, 7.73, 10.273], [2.41, 1.189, 8.224], [6.141, 0.869, 5.186], [1.3, 6.403, 12.001], [6.708, 7.78, 6.455], [5.514, 7.21, 12.265], [9.266, 1.022, 11.887], [10.454, 5.195, 9.711], [6.605, 8.316, 11.742], [2.449, 3.075, 11.907], [4.824, 8.987, 5.307], [7.979, 6.825, 6.873], [4.923, 2.016, 11.909], [2.92, 6.819, 12.023], [1.021, 6.196, 10.387], [10.348, 5.186, 8.108], [2.464, 0.393, 9.636], [8.478, 7.328, 9.76], [9.706, 1.882, 7.829], [1.419, 1.223, 10.523], [8.063, 8.288, 12.553], [9.486, 8.413, 10.394], [5.014, 4.557, 7.623], [5.275, 0.656, 11.04], [10.426, 5.354, 6.493], [1.465, 5.712, 6.041], [1.022, 2.638, 11.239], [2.084, 9.36, 9.285], [2.702, 5.34, 8.319], [4.025, 3.55, 9.859], [10.083, 3.88, 5.936], [0.333, 3.702, 10.219], [9.359, 0.531, 8.663], [7.016, 2.098, 5.813], [4.957, 0.007, 5.915], [5.346, 5.989, 5.365], [6.513, 0.741, 8.283], [1.21, 9.049, 7.947], [5.143, 7.518, 5.975], [9.977, 2.309, 6.282], [8.964, 5.806, 10.166], [10.004, 10.136, 12.37], [0.875, 5.234, 12.936], [9.336, 6.486, 5.997], [7.905, 10.429, 8.302], [3.836, 0.231, 10.446], [2.366, 6.455, 7.192], [0.948, 1.643, 5.947], [5.899, 9.796, 11.715], [6.154, 1.139, 9.79], [7.331, 5.355, 7.062], [0.403, 7.758, 12.43], [8.602, 1.874, 5.473], [4.597, 6.07, 9.986], [1.222, 7.476, 7.737], [6.362, 3.542, 5.413], [3.753, 7.246, 6.838], [2.174, 0.802, 6.627], [4.371, 6.228, 11.614], [5.979, 4.816, 6.343], [10.334, 9.829, 8.222], [5.356, 10.391, 7.512], [4.13, 4.898, 8.94], [1.809, 9.721, 6.599], [1.013, 4.406, 19.017], [3.998, 3.31, 11.482], [3.577, 0.885, 5.807], [9.224, 0.94, 10.238], [4.548, 4.684, 12.183], [9.622, 8.636, 11.987], [8.545, 7.534, 8.193], [7.971, 5.399, 21.846], [9.311, 9.135, 18.961], [2.72, 6.518, 22.142], [2.74, 6.497, 19.92], [4.66, 1.255, 18.005], [9.722, 1.266, 22.143], [9.587, 1.531, 20.068], [7.969, 7.925, 21.653], [9.958, 6.795, 20.072], [4.47, 3.934, 23.242], [4.461, 2.678, 21.659], [6.22, 7.891, 23.605], [2.719, 1.269, 22.144], [7.882, 1.171, 12.643], [6.222, 6.517, 22.137], [4.469, 9.184, 23.24], [2.722, 5.084, 23.672], [6.784, 0.396, 15.184], [0.911, -0.087, 18.952], [0.967, 7.924, 21.656], [7.596, 9.773, 19.748], [9.922, 5.732, 18.41], [4.446, 2.594, 19.502], [6.223, 5.083, 23.666], [0.968, 2.675, 21.661], [5.948, 9.084, 18.866], [2.66, 0.138, 17.762], [6.221, 1.267, 22.142], [9.721, 2.639, 23.614], [2.717, 7.891, 23.612], [6.22, -0.169, 23.669], [2.721, -0.167, 23.67], [4.469, 0.152, 21.85], [7.969, 2.675, 21.658], [6.436, 1.066, 20.111], [8.748, 3.294, 16.479], [5.792, -0.114, 16.994], [0.878, 8.331, 19.509], [4.475, 7.603, 19.364], [6.997, 3.5, 17.34], [9.863, 4.876, 16.444], [0.97, 9.18, 23.241], [7.971, 9.179, 23.239], [9.721, -0.17, 23.67], [6.81, 8.641, 16.32], [5.363, 6.661, 17.682], [6.078, 6.496, 20.082], [0.93, 2.33, 19.299], [8.354, 2.577, 14.748], [7.971, 0.15, 21.852], [6.619, 5.22, 18.609], [7.861, 2.44, 19.4], [9.719, 7.888, 23.608], [9.912, -0.015, 17.429], [2.72, 1.582, 20.054], [7.972, 3.933, 23.238], [0.764, 7.214, 17.908], [9.719, 5.082, 23.668], [1.198, 10.2, 16.451], [0.971, 3.932, 23.245], [9.145, 9.82, 15.738], [6.219, 2.642, 23.61], [8.626, 4.317, 19.121], [0.971, 0.148, 21.851], [0.972, 5.397, 21.852], [2.719, 2.642, 23.615], [9.722, 6.516, 22.139], [4.462, 7.927, 21.656], [7.946, 6.522, 17.735], [4.469, 5.401, 21.851], [6.195, 3.609, 19.79], [7.734, 0.52, 18.108], [3.668, 4.246, 18.868], [10.519, 7.428, 15.281], [6.745, 7.419, 17.221], [2.522, 10.135, 13.938], [2.437, 5.073, 19.299], [2.384, 4.259, 15.909], [4.028, 9.838, 16.412], [1.999, 2.057, 17.664], [8.399, 4.702, 12.97], [7.69, 9.633, 15.538], [7.64, 1.336, 14.235], [9.795, 2.061, 17.626], [10.348, 2.211, 12.268], [2.961, 8.935, 19.022]]}, "run_times": ["melt and quench of 2 cells with the learned potential PET-MAD, 64 runs (158 atoms): 2,095 to 4,221 s each on 4 vCPUs (AMD EPYC, Intel Xeon).", "r²SCAN relaxation, 125 runs (158 atoms): 93 to 1,151 s each on 16 vCPUs (AMD EPYC, Intel Xeon).", "HSE06 single point, 4 runs (158 atoms): 336 to 896 s each on 16 vCPUs (AMD EPYC, Intel Xeon)."]}